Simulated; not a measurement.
{"formula": "ZrVSi", "space_group": "I4/mmm", "property": "Bader charges", "method": {"name": "r²SCAN, with Bader's analysis of the density", "program": "our DFT code", "known_error": "In our tests on over 100 crystals, our DFT code's and VASP's mean charges of an element differed by 0.01 e in the median, and by about 0.3 e at most, in perchlorates, where our DFT code's match a calculation with all the electrons."}, "notes": ["A Bader charge is not an oxidation state: in a salt it's usually smaller, and in an alloy it also counts how the atoms share the space.", "Our own script averages the atoms' charges, and gives any maximum of the density on a bond between two like atoms of a non-metal or metalloid to those atoms.", "Electrons between the atoms, as in an electride, count as an atom's unless the density has a maximum there."], "caution": "The crystal's structure or ground state is in some doubt; see the notes after the results.", "structure": {"cell": {"a": 3.704, "c": 14.391}, "sites": [["Zr", "4e", 0, 0, 0.1765], ["V", "4c", 0, 0.5, 0], ["Si", "4e", 0, 0, 0.3739]], "relaxed_in": "r²SCAN", "starting_structure": "a calculated one from the Alexandria database"}, "values": {"mean_charges_e": {"Zr": 1.35, "V": 0.49, "Si": -1.84}, "mean_basin_volumes_Å3": {"Zr": 15.1, "V": 12.6, "Si": 21.7}}, "ground_state": {"method": "r²SCAN", "program": "our DFT code", "energy_above_hull_meV_per_atom": 13, "magnetic_order": "antiferromagnetic"}, "notes_on_the_results": {"notes": ["The remaining notes are on the crystal's structure and ground state.", "The crystal lies 13 meV per atom above another structure of this formula, a measured one (COD 9008332) in space group P4/nmm.", "Only some starts reach its moments, and DFT often gives such a metal moments that the real one lacks, so this one's may not be real."]}, "run_times": {"this_property": ["Our DFT code, r²SCAN single point with Bader charges (12 atoms, 512 k-points, spin-polarised): 24 s on 16 vCPUs (AMD EPYC)."]}}